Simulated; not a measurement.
{"material": "amorphous Y₀.₇Zr₀.₃O₁.₆₅ on Si", "family": "amorphous insulators on silicon, germanium and other cubic channels", "design": {"channel": "Si", "host": "Y", "guest": "Zr", "share": 0.3, "nitrogen": 0}, "what": "one cell of amorphous Y₀.₇Zr₀.₃O₁.₆₅", "formula": "Y26Zr11O61", "method": "Quenched from the melt with the learned potential PET-MAD, which also gave the vibrations, and relaxed with its cell in r²SCAN (our DFT code). The gap with vibrations is from one snapshot, so its difference from the gap at rest is noisy. A gap is at Γ. It passes over one filled level for every 20 anions, and up to as many empty ones that are spread over fewer than ten atoms. The optical permittivity is from r²SCAN in VASP.", "check_against_measurements": {"summary": "This method failed its check, against internal photoemission from one group on 12 channels and photoemission from seven groups on silicon. Between channels, a change in the insulator's conduction edge over the channel's valence edge was 0.68 eV off (root mean square), where 0.5 was allowed and predicting no change gives 0.70. A change of insulator was 0.69 eV off for electrons, against 0.64, and 0.87 for holes, against 0.92. Without silica, both were about twice as far off as predicting no change. Against internal photoemission, the conduction edges of insulators other than silica lay 0.5 eV too low on silicon, on average, and 0.5 eV too high on germanium. Barriers for holes were 0.7 eV too high on average, and Al₂O₃'s and HfO₂'s on silicon 0.9 to 2.3 eV too high. Nine of the alloy channels weren't compared, SiGe among them. The channel's gap, which the barrier for electrons subtracts, is unchecked, as are the density, the permittivity and the bonds.", "properties": {}}, "caveats": ["By our own rule, a cell is partly crystallised if its cations' strongest Bragg peak is over half a perfect crystal's. Glassy ones have 0.15 to 0.4 of it, and some lie between.", "The hybrid's gaps of these glasses can miss those of real films by about 2 eV either way. Silica's is 9.9 eV against a measured 8.9 (Afanas'ev and Stesmans, 2000)."], "quench_ps": 13.8, "partly_crystallised": false, "density_g_cm3": 5.085, "optical_permittivity_zz": 4.004, "gap_ev": {"r2scan": 4.462, "hse06": 5.513, "dielectric_dependent_pbe0": 6.264, "dielectric_dependent_pbe0_with_vibrations": 6.125}, "cations": {"Y": {"anions_around": 6.5, "median_bond_angstrom": 2.3}, "Zr": {"anions_around": 5.818, "median_bond_angstrom": 2.106}}, "largest_force_left_ev_angstrom": 0.038, "structure_from_learned_potential": {"lattice_angstrom": [[11.224, 0.0, 0.0], [0.0, 11.224, 0.0], [0.0, 0.0, 11.224]], "sites_fractional": [["Y", 0.4848, 0.1455, 0.5276], ["Y", 0.6028, 0.6879, 0.0372], ["Y", 0.7712, 0.9236, 0.0923], ["Zr", 0.2346, 0.1774, 0.0816], ["Zr", 0.7134, 0.9679, 0.5034], ["O", 0.0751, 0.01, 0.5161], ["O", 0.3211, 0.0475, 0.6006], ["Y", 0.8068, 0.8384, 0.8084], ["O", 0.0909, 0.0942, 0.7954], ["O", 0.2783, 0.8715, 0.8475], ["O", 0.4885, 0.5662, 0.5986], ["O", 0.3439, 0.7331, 0.0943], ["O", 0.6639, 0.7303, 0.7156], ["Y", 0.3267, 0.5552, 0.1858], ["O", 0.3656, 0.1131, 0.3719], ["O", 0.1187, 0.7761, 0.9994], ["O", 0.4326, 0.4547, 0.8043], ["O", 0.1772, 0.4652, 0.277], ["Zr", 0.2912, 0.7001, 0.9203], ["O", 0.8979, 0.3031, 0.312], ["Zr", 0.4084, 0.3912, 0.9735], ["O", 0.1424, 0.5469, 0.561], ["Y", 0.9646, 0.6867, 0.1056], ["O", 0.6574, 0.3565, 0.2751], ["Y", 0.0336, 0.3742, 0.5931], ["O", 0.9435, 0.5443, 0.2433], ["Y", 0.8533, 0.5407, 0.8626], ["Y", 0.7981, 0.6476, 0.568], ["O", 0.45, 0.0863, 0.8139], ["O", 0.6341, 0.0741, 0.1274], ["O", 0.0754, 0.2749, 0.0049], ["O", 0.5581, 0.2969, 0.9973], ["O", 0.9175, 0.6692, 0.7311], ["O", 0.6864, 0.5691, 0.4224], ["O", 0.9967, 0.5205, 0.9979], ["Zr", 0.6658, 0.4157, 0.0884], ["Y", 0.547, 0.4359, 0.4586], ["O", 0.4695, 0.7036, 0.8678], ["O", 0.9124, 0.9589, 0.9296], ["O", 0.7074, 0.8021, 0.4568], ["Y", 0.4877, 0.004, 0.2441], ["O", 0.3459, 0.0386, 0.1197], ["O", 0.9067, 0.492, 0.4797], ["O", 0.4935, 0.517, 0.0816], ["Y", 0.2191, 0.8774, 0.1567], ["Y", 0.1236, 0.4184, 0.8822], ["Y", 0.2735, 0.1595, 0.754], ["Y", 0.7487, 0.1718, 0.2643], ["O", 0.6297, 0.2783, 0.5572], ["O", 0.8543, 0.0329, 0.3947], ["Y", 0.0217, 0.1494, 0.3701], ["O", 0.598, 0.8208, 0.1853], ["O", 0.2655, 0.5199, 0.9891], ["O", 0.8782, 0.824, 0.21], ["O", 0.9744, 0.7312, 0.4995], ["O", 0.6377, 0.9178, 0.9041], ["Y", 0.3135, 0.483, 0.6416], ["Y", 0.7667, 0.2946, 0.6922], ["Zr", 0.2638, 0.9525, 0.458], ["O", 0.823, 0.3317, 0.074], ["O", 0.1073, 0.7364, 0.2552], ["O", 0.1299, 0.0274, 0.0377], ["O", 0.2911, 0.2591, 0.9244], ["O", 0.724, 0.4916, 0.694], ["Y", 0.2767, 0.2981, 0.3471], ["Zr", 0.0944, 0.7168, 0.649], ["Y", 0.9184, 0.1613, 0.9732], ["Zr", 0.0992, 0.9256, 0.8947], ["O", 0.4435, 0.5628, 0.3381], ["O", 0.9475, 0.3921, 0.7753], ["O", 0.396, 0.8632, 0.358], ["O", 0.8219, 0.9642, 0.6509], ["O", 0.6658, 0.5246, 0.9248], ["O", 0.7167, 0.5673, 0.172], ["O", 0.0329, 0.8717, 0.7315], ["O", 0.7609, 0.181, 0.8489], ["O", 0.2131, 0.8018, 0.5466], ["Y", 0.5974, 0.1167, 0.9344], ["Y", 0.074, 0.5906, 0.3833], ["Y", 0.556, 0.7216, 0.35], ["Zr", 0.5733, 0.5756, 0.757], ["O", 0.9182, 0.2065, 0.5997], ["O", 0.3388, 0.3248, 0.1472], ["O", 0.13, 0.2696, 0.4662], ["O", 0.5694, 0.9825, 0.6103], ["O", 0.1452, 0.9737, 0.3135], ["O", 0.6143, 0.0738, 0.3864], ["Y", 0.9799, 0.8698, 0.3616], ["Y", 0.017, 0.3775, 0.1608], ["O", 0.1338, 0.2193, 0.226], ["Y", 0.4856, 0.8993, 0.7702], ["O", 0.3844, 0.3393, 0.5109], ["Zr", 0.8027, 0.4701, 0.3248], ["Zr", 0.9821, 0.0459, 0.6551], ["O", 0.1987, 0.6217, 0.7758], ["O", 0.1966, 0.3414, 0.712], ["O", 0.8034, 0.7297, 0.9792], ["O", 0.875, 0.0872, 0.1438]]}, "structure_after_r2scan": {"lattice_angstrom": [[11.23, 0.335, 0.102], [0.335, 11.094, 0.233], [0.102, 0.233, 11.262]], "sites_fractional": [["Y", 0.4815, 0.1419, 0.5313], ["Y", 0.5846, 0.7193, 0.0266], ["Y", 0.7789, 0.9298, 0.0863], ["Zr", 0.2323, 0.1754, 0.0842], ["Zr", 0.7181, 0.9613, 0.4956], ["O", 0.0793, 0.0097, 0.5187], ["O", 0.3291, 0.0286, 0.6111], ["Y", 0.8085, 0.8301, 0.8087], ["O", 0.0787, 0.0964, 0.7917], ["O", 0.2729, 0.8822, 0.8427], ["O", 0.4886, 0.5573, 0.6028], ["O", 0.3605, 0.7426, 0.0798], ["O", 0.663, 0.7305, 0.7153], ["Y", 0.3149, 0.5768, 0.1923], ["O", 0.3623, 0.1069, 0.3803], ["O", 0.1273, 0.775, 0.0004], ["O", 0.4297, 0.4603, 0.8153], ["O", 0.1748, 0.4618, 0.2688], ["Zr", 0.2894, 0.7019, 0.9124], ["O", 0.8924, 0.3033, 0.3032], ["Zr", 0.4054, 0.39, 0.9881], ["O", 0.1387, 0.5385, 0.5665], ["Y", 0.9754, 0.689, 0.1013], ["O", 0.6575, 0.3592, 0.2763], ["Y", 0.0353, 0.367, 0.6082], ["O", 0.9352, 0.55, 0.244], ["Y", 0.8487, 0.5236, 0.88], ["Y", 0.7966, 0.6418, 0.5731], ["O", 0.4567, 0.0941, 0.8052], ["O", 0.6321, 0.0768, 0.1275], ["O", 0.0783, 0.2758, 0.0067], ["O", 0.5678, 0.3055, 0.0034], ["O", 0.9166, 0.6571, 0.7343], ["O", 0.6832, 0.5593, 0.4378], ["O", 0.0061, 0.5244, 0.9976], ["Zr", 0.6538, 0.4356, 0.0947], ["Y", 0.539, 0.4336, 0.4532], ["O", 0.4641, 0.7127, 0.8553], ["O", 0.9074, 0.9631, 0.9222], ["O", 0.7118, 0.7963, 0.4482], ["Y", 0.491, 0.0045, 0.2466], ["O", 0.3491, 0.0316, 0.1198], ["O", 0.9065, 0.4825, 0.4823], ["O", 0.4813, 0.5184, 0.0867], ["Y", 0.2263, 0.8797, 0.1528], ["Y", 0.1341, 0.421, 0.8846], ["Y", 0.2704, 0.1461, 0.7634], ["Y", 0.7467, 0.1704, 0.2587], ["O", 0.6237, 0.2725, 0.5567], ["O", 0.8597, 0.0326, 0.3873], ["Y", 0.0206, 0.1566, 0.3798], ["O", 0.6017, 0.8332, 0.1802], ["O", 0.2619, 0.5267, 0.9987], ["O", 0.9016, 0.8378, 0.2043], ["O", 0.9717, 0.7259, 0.4982], ["O", 0.6308, 0.9092, 0.91], ["Y", 0.3164, 0.4784, 0.6456], ["Y", 0.7583, 0.2914, 0.6827], ["Zr", 0.2721, 0.9447, 0.4613], ["O", 0.8229, 0.3712, 0.0498], ["O", 0.1307, 0.7207, 0.2544], ["O", 0.1343, 0.0268, 0.0333], ["O", 0.2953, 0.2588, 0.9271], ["O", 0.7261, 0.4861, 0.7088], ["Y", 0.2743, 0.2946, 0.3455], ["Zr", 0.0885, 0.7093, 0.647], ["Y", 0.9176, 0.1825, 0.9514], ["Zr", 0.0924, 0.9287, 0.8958], ["O", 0.4401, 0.5683, 0.3349], ["O", 0.9524, 0.3717, 0.7946], ["O", 0.4071, 0.858, 0.3633], ["O", 0.8244, 0.9556, 0.6426], ["O", 0.6572, 0.5494, 0.9336], ["O", 0.6908, 0.5829, 0.193], ["O", 0.0316, 0.8634, 0.7374], ["O", 0.7517, 0.1808, 0.8426], ["O", 0.2079, 0.7934, 0.5433], ["Y", 0.5927, 0.1202, 0.9349], ["Y", 0.0684, 0.5757, 0.3859], ["Y", 0.5715, 0.7116, 0.3362], ["Zr", 0.5689, 0.5765, 0.7599], ["O", 0.917, 0.2059, 0.5935], ["O", 0.3425, 0.3051, 0.1496], ["O", 0.1263, 0.2757, 0.4677], ["O", 0.5789, 0.9794, 0.6078], ["O", 0.1547, 0.9686, 0.315], ["O", 0.6143, 0.0759, 0.3839], ["Y", 0.9953, 0.8685, 0.3604], ["Y", 0.0122, 0.3801, 0.1562], ["O", 0.132, 0.2182, 0.2304], ["Y", 0.4854, 0.9036, 0.7614], ["O", 0.3803, 0.3375, 0.5065], ["Zr", 0.7983, 0.4713, 0.3275], ["Zr", 0.9784, 0.0384, 0.6543], ["O", 0.2027, 0.6185, 0.7746], ["O", 0.2033, 0.3336, 0.7155], ["O", 0.8126, 0.7321, 0.9859], ["O", 0.8656, 0.1059, 0.1195]]}, "run_times": ["r²SCAN and HSE06 on the channel's crystal in our DFT code (8 atoms): 26 s on 16 vCPUs (Intel Xeon).", "melt, quench and vibrations of the glass with PET-MAD, 6 runs (98 atoms): 1,967 to 2,085 s each on 4 vCPUs (AMD EPYC).", "r²SCAN relaxation of the glass in our DFT code, 6 runs (98 atoms): 103 to 769 s each on 16 vCPUs (AMD EPYC, Intel Xeon).", "levels of the glass in our DFT code, once with HSE06 and twice with dielectric-dependent PBE0, 6 runs (98 atoms): 238 to 758 s each on 16 vCPUs (AMD EPYC, Intel Xeon).", "melt and quench of the insulator on the channel with PET-MAD, 10 runs (210 atoms): 757 to 1,905 s each on 16 vCPUs (AMD EPYC, Intel Xeon).", "r²SCAN relaxation of the stack in our DFT code, 10 runs (210 atoms): 91 to 333 s each on 16 vCPUs (AMD EPYC, Intel Xeon)."]}